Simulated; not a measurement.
{"formula": "MgV2Rh3", "space_group": "P4/mmm", "property": "optical response and colour of a metal", "method": {"name": "r²SCAN", "program": "dft", "known_error": "In our tests on 21 metals, its reflectance near 633 nm missed the measured one by 4 percentage points in the median, but by 19 to 28 in copper, TiN and AuAl₂, and in an earlier test by 38 in VN."}, "notes": ["The spectrum is that of independent particles, without local fields or spin–orbit coupling. The free electrons' damping isn't calculated, but taken as 0.1 eV. The transitions between bands are smeared by 0.1 eV, and their lifetimes, which would smooth peaks and dips, are left out.", "A reflectance is a flat surface's at normal incidence, and the colour is that of its mirror reflection in daylight. They and ε are means over polarisations. The film is free-standing and has that mean ε, and the sunlight is AM1.5G. The sphere is far smaller than the wavelength, and a value for a range is a mean over photon energy.", "These are the figures of the magnetic order that is given, and can change much with that order. The plasma energy and colour can be far off if the moments are false.", "The lowest plasmon is taken as the first energy at which ε₁ rises through zero with an ε₂ under 2, or under 5 if that zero is sharp. The strongest peak of energy loss can lie far higher. Over 8 eV ε₁ often grazes zero, so the plasmon can be many eV wide, and another zero could have counted. Its energy hasn't been tested against measurement.", "The remaining notes are on the crystal's structure and ground state.", "r²SCAN can give a metal moments that are too large, or that the real one lacks, and can choose the wrong order."], "values": {"unscreened_plasma_energy_of_free_electrons_eV": 4.22, "least_unscreened_plasma_energy_over_polarisations_eV": 3.78, "polarisation_of_plasmon_and_onset": "across c", "lowest_plasmon_eV": 10.56, "interband_onset_eV": null, "reflectance_percent": {"450 nm": 59, "550 nm": 58, "633 nm": 61, "650 nm": 61}, "permittivity_at_633_nm": {"ε1": -3.3, "ε2": 29}, "interband_ε2": {"0.5 eV": 83, "0.75 eV": 51, "1 eV": 47, "1.25 eV": 41, "1.5 eV": 37, "2 eV": 28, "3 eV": 22, "5 eV": 8.8}, "plasmonic_quality_−ε1/ε2_at_633_nm": 0.11, "colour_CIELAB": {"L*": 81, "a*": 2, "b*": 0, "C*": 2}, "sunlight_absorbed_by_an_opaque_piece_percent": 36, "daylight_through_a_10_nm_film_percent": 16, "width_of_hyperbolic_range_eV": 0.0, "absorption_of_a_small_sphere_in_water_um2_per_um3": {"400 to 700 nm": 11, "700 to 1350 nm": 3.6}, "mean_interband_ε2_from_800_to_2500_nm": 49}, "structure": {"cell": {"a": 2.861, "c": 10.321}, "sites": [["Mg", "1a", 0, 0, 0], ["V", "2g", 0, 0, 0.3313], ["Rh", "1d", 0.5, 0.5, 0.5], ["Rh", "2h", 0.5, 0.5, 0.1804]], "relaxed_in": "r²SCAN", "starting_structure": "a calculated one from the Alexandria database"}, "ground_state": {"method": "r²SCAN", "program": "dft", "energy_above_hull_meV_per_atom": 38, "magnetic_order": "antiferromagnetic"}, "notes_on_the_results": {"notes": ["The free electrons' plasma energy is 4.22 eV (4.4 across c and 3.8 along c). The plasmon is given for light polarised across c, where the crystal conducts best. That polarisation's ε₁ first rises through zero at 0.77 eV, but with an ε₂ of 52 that is too damped to count as a plasmon. The lowest zero that is sharp, or has little loss, is the plasmon at 10.56 eV.", "For light polarised across c, the ε₂ of the transitions between bands is already over 1 at 0.3 eV, the lowest energy that is looked at, so no onset is given. A clear window, in which it stays under 1 just above the plasmon, is looked for only where the plasmon lies under 5 eV.", "At 633 nm, depending on the polarisation, it reflects 64% across c and 55% along c, a contrast of 9 points.", "The absorption of a small sphere of it in water has no strong, clear peak between 0.5 and 5 eV, but rises to 56 μm² per μm³ by 5 eV. The sphere's plasmon needs ε₁ near −3.5 and a small ε₂.", "From 0.77 eV to 1.64 eV, ε₁ is negative for one polarisation and positive for another, and that is the widest of several such stretches. But to count as hyperbolic it has to be larger in size than ε₂ in both, and no such range is 0.05 eV wide. Within that stretch it comes nearest at 1.09 eV, where ε is 6.2 + 47i across c and −21 + 46i along c."]}, "run_times": {"this_property": ["r²SCAN single point with independent-particle optics (12 atoms, 576 k-points, 288-point k-mesh for the optics, 193 bands, k·p interpolation between the k-points, spin-polarised): 1.8 min on 16 vCPUs (AMD EPYC)."]}}